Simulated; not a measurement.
{"formula": "CuCoV4O12", "space_group": "P1", "property": "lattice thermal conductivity", "of": {"temperature_K": 600}, "method": {"name": "the phonons' Boltzmann equation with three-phonon, four-phonon and isotope scattering but none by spins, and wave-like tunnelling between branches, on forces from r²SCAN+U", "program": "The DFT code, phono3py 4.13 and FourPhonon 1.3, with our own scripts for the force constants", "known_error": "In our tests near 300 K, some in PBEsol, crystals that were too anharmonic for this method or had imaginary modes came out at 0.3 to 4 times the measured value."}, "notes": ["The crystal is taken as perfectly ordered, and any mixing of its elements on one kind of site, as in a solid solution, would usually lower the conductivity, and greatly if their masses differ widely.", "The forces are those of the antiferromagnetic state that was calculated, at 0 K. Heat that the spins carry is left out, and so is their scattering of phonons. That scattering would lower the lattice's part, above all where the spins are disordered. In our test at 300 K, MnF₂, MnO and MnTe, and NiO and Fe₂O₃ with a U, came out at 0.7 to 1.4 times their measured conductivities, but Cr₂O₃ at 3.4 times.", "An element's sites are numbered in the order in which the structure lists them.", "Wavevectors q are in the reciprocal axes of the conventional cell.", "The remaining notes are on the crystal's structure and ground state.", "r²SCAN binds monovalent Cu in oxides too weakly against divalent Cu and the metal, by about 0.1 eV for each Cu atom in our test against measurement. So it makes Cu₂O unstable against CuO and Cu, though the real one is stable.", "r²SCAN+U can choose the wrong magnetic order, or give one to a crystal that really has none.", "With a U, an order of the d orbitals can distort a crystal far more than it really does."], "caution": "Some of these results are doubtful; see the notes after them.", "values": {"conductivity_W_per_m_K": null}, "structure": {"cell": {"a": 5.845, "b": 6.562, "c": 6.577, "alpha": 83.76, "beta": 76.05, "gamma": 75.6}, "sites": [["Cu", "1a", 0, 0, 0], ["Co", "1a", 0.5035, 0.8359, 0.1631], ["V", "1a", 0.0143, 0.5289, 0.8769], ["V", "1a", 0.4853, 0.3073, 0.2942], ["V", "1a", 0.5182, 0.7083, 0.6917], ["V", "1a", 0.9916, 0.1203, 0.4715], ["O", "1a", 0.023, 0.2927, 0.9972], ["O", "1a", 0.1, 0.9509, 0.2739], ["O", "1a", 0.1917, 0.2873, 0.4383], ["O", "1a", 0.3063, 0.5448, 0.7362], ["O", "1a", 0.4227, 0.8832, 0.8756], ["O", "1a", 0.4676, 0.5412, 0.1719], ["O", "1a", 0.5276, 0.833, 0.4597], ["O", "1a", 0.5855, 0.1239, 0.1181], ["O", "1a", 0.6995, 0.2656, 0.4555], ["O", "1a", 0.8141, 0.5635, 0.7085], ["O", "1a", 0.9012, 0.7262, 0.0472], ["O", "1a", 0.983, 0.9986, 0.7068]], "relaxed_in": "r²SCAN+U (U = 2.3 eV on Co and 1 eV on V)", "starting_structure": "a calculated one from the Alexandria database"}, "ground_state": {"method": "r²SCAN+U", "program": "dft", "energy_above_hull_meV_per_atom": 9, "magnetic_order": "antiferromagnetic", "kind_of_order_is_decided_in_this_method": false}, "notes_on_the_results": {"notes": ["Those differ slightly, which adds to the error of any difference between the runs, and can by itself fail a check.", "The conductivity isn't settled, since at 600 K the calculated widths of its phonons are on average 10.3% of their frequencies, and we trust this perturbation theory only up to 8%. Without four-phonon scattering, whose calculated rates are unsure once they are so high, the mean width would be 6.5%. The fitted force constants give no imaginary phonon.", "The solution itself came to 1.50 W/(m K), as a mean over directions. That and the figures below may be far off, and count as no values. In our tests, crystals that were too anharmonic mostly came out at 0.4 to 0.9 times their measured conductivities, but CuI at 4 times. The force constants were fitted to the forces in 142 randomly displaced supercells, with Born charges found by perturbation theory with PBEsol+U, on the crystal as relaxed in that, with a U of 3.32 eV on Co, 7 eV on Cu and 2.4 eV on V.", "By direction, the solution came to 1.78 W/(m K) along a, 1.46 along b and 1.43 along c, and its principal values are 1.20, 1.46 and 1.83. The lowest lies 46° from the normal to a and b.", "The heat capacity is 2.85 MJ/(m³ K). In displacements as large as classical thermal motion's, the cubic forces are 22% of the harmonic ones. The strongest bonds set that figure, which says little of a loosely held atom. Over all the modes, most of which carry little heat, the phonons' widths are on average 10.3% of their frequencies, and would be 6.5% without four-phonon scattering. Four-phonon collisions make 36% of the scattering of those that carry the heat.", "Half of the heat is carried by phonons below 65 cm⁻¹, and nine tenths below 715, in a spectrum that reaches 1012 and whose widest gap runs from 594 to 668. Half is carried by free paths of over 1.7 nm, in modes that hold 1.6% of the heat capacity. Half is carried by phonons that are faster than 2.6 km/s, and half by those that live longer than 0.73 ps. These medians follow whichever modes still carry the heat, so more scattering can raise them.", "By frequency, in steps of 100 cm⁻¹ from zero, the shares of the heat are 61, 13, 5, 4, 1, 3, 2 and 7%, with 4% above 800. By branch, counted from the lowest at each wavevector, the first 6 carry 21, 20, 14, 3, 3 and 1%, and the other 48 together 38%.", "These are the 8 modes with the largest shares of the heat on this mesh of 441 wavevectors, each with its number of equivalent wavevectors, its frequency, speed and lifetime, and their joint share: branch 3 at q = (0, 1/7, 0), ×2, 41 cm⁻¹, 5.2 km/s, 4.1 ps, 2.5%; branch 1 at q = (0, 1/7, 0), ×2, 20 cm⁻¹, 2.9 km/s, 13 ps, 2.3%; branch 1 at q = (1/9, 0, 0), ×2, 18 cm⁻¹, 2.7 km/s, 15 ps, 2.2%; branch 2 at q = (0, 0, 1/7), ×2, 21 cm⁻¹, 3.0 km/s, 11 ps, 2.1%; branch 3 at q = (0, 0, 1/7), ×2, 41 cm⁻¹, 5.1 km/s, 3.6 ps, 2.1%; branch 2 at q = (1/9, 0, 0), ×2, 19 cm⁻¹, 2.8 km/s, 14 ps, 2.1%; branch 1 at q = (0, 0, 1/7), ×2, 21 cm⁻¹, 2.8 km/s, 9.9 ps, 1.7%; branch 2 at q = (0, 1/7, 0), ×2, 22 cm⁻¹, 2.9 km/s, 8.7 ps, 1.6%. The modes nearest Γ also stand for the longer waves that the mesh misses, so their shares, and those of the lowest frequencies, depend on the mesh. The four-phonon rates are sampled at random, so the lifetime and share of a mode that is scattered mostly that way can be far off.", "It would be 31% higher without four-phonon scattering, the same with one isotope of each element, and the same by relaxation times, which treat every collision as resisting the flow. Tunnelling between modes gives 54% of it, or 0.82 W/(m K), which is left out of the shares of the heat above. Our own correction for the longest sound waves, which phono3py's mesh samples poorly, gives 6% of the conductivity. In grains of 100 nm, whose walls scatter every phonon, it is 1.45 W/(m K), or 97% as much. That includes 0.82 W/(m K) of tunnelling, which was calculated again with the walls' scattering added to the modes' widths. Of the heat in those grains, tunnelling aside, half is carried below 76 cm⁻¹ and nine tenths below 720, and the lowest three branches carry 51%. With tunnelling, the conductivity within such a grain is 1.72 W/(m K) along a, 1.40 along b and 1.38 along c. Tunnelling isn't calculated again for the mean values without four-phonon scattering and with one isotope of each element, but is held at 0.82 W/(m K).", "By the fitted force constants, the lowest optical mode at Γ is 76 cm⁻¹, with 59% of its kinetic energy on O (12% on O7 and 11% on O6) and 35% on V; and the lowest mode of the waves that double the cell, at q = (0, 1/2, 1/2), is 17 cm⁻¹, with 56% of its kinetic energy on O and 43% on V (13% on V2 and 12% on V3). Under 40 cm⁻¹ the fit can be off by tens of cm⁻¹, and can hide a weak instability. A mode can be low because its atoms are heavy, so these shares needn't show which atom is held most loosely.", "At 600 K its phonons are strongly damped. Heat then also shifts their frequencies, which is left out, and can change the value by a third or more.", "A separate calculation of its harmonic spectrum, by frozen waves, found no imaginary mode at its own wavevectors.", "The remaining notes are on the crystal's structure and ground state.", "The crystal's structure is within 0.1 Å of space group C2.", "The crystal's relaxation began in space group C2 with 18 atoms in the primitive cell, and didn't keep that symmetry.", "The magnetic order is undecided, since the lowest states are too close to rank with confidence.", "The gap depends on the order: in r²SCAN+U and on the same k-points, another state, with a net moment of 4.0 μB per formula unit, has a gap that is 0.08 eV narrower.", "The crystal has moments on Cu, which has no U, and in our tests on such compounds the gap in r²SCAN+U was typically a third of HSE06's."]}, "run_times": {"this_property": ["Drawing of randomly displaced supercells: 6 s on 4 vCPUs (AMD EPYC).", "r²SCAN+U single point, 139 runs (spin-polarised): from 1.9 min (108 atoms, 6 k-points) to 57 min (180 atoms, 6 k-points) on 16 vCPUs, summing to 32 h.", "r²SCAN+U single point (180 atoms, 2×2×2 k-mesh, spin-polarised): 26 min on 32 vCPUs (Intel Xeon).", "r²SCAN+U single point, with its SCF unconverged, 6 runs (spin-polarised): from 25 min (108 atoms, 6 k-points) to 2.8 h (180 atoms, 6 k-points) on 16 vCPUs (Intel Xeon), summing to 9.1 h.", "r²SCAN+U single point, 6 runs (spin-polarised): from 55 min (108 atoms, 6 k-points) to 5.0 h (144 atoms, 6 k-points) on 32 vCPUs (Intel Xeon), summing to 19 h.", "PBEsol+U single point, 3 runs (36 atoms, spin-polarised): from 44 s (24 k-points) to 2.7 min (96 k-points) on 16 vCPUs (Intel Xeon), summing to 4.4 min.", "PBEsol+U search for the lowest filling of the orbitals (36 atoms, 6 k-points, spin-polarised, light settings): 6.8 min on 4 vCPUs (Intel Xeon).", "PBEsol+U relaxation (36 atoms, 24 k-points, spin-polarised, 7 steps): 59 s on 16 vCPUs (Intel Xeon).", "PBEsol+U single point with band energies, 2 runs (36 atoms, 96 k-points, spin-polarised): 3.2 min (bands at 29 k-points) and 3.5 min (bands at 112 k-points) on 16 vCPUs (Intel Xeon).", "PBEsol+U DFPT permittivity and Born charges with their ground state (36 atoms, 60 k-points, 240-point k-mesh for the field's response in a reduced basis, spin-polarised): 29 min on 32 vCPUs (Intel Xeon).", "phono3py and FourPhonon, phonon Boltzmann transport with three-phonon scattering and randomly sampled four-phonon processes, after a fit of force constants to given forces (18 atoms, 441 three-phonon q-points): 16 min on 32 vCPUs (AMD EPYC).", "Together these used 1322 vCPU-hours."]}}